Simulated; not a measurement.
{"formula": "Cu7PS6", "space_group": "P2_13", "property": "relaxed structure and formation energy", "method": {"name": "r²SCAN", "program": "dft", "known_error": "On compounds other than oxides and halides in our tests, it missed measured formation enthalpies by 0.06 eV per atom and volumes by 1.6% on average. Its competing phases and elements may have used any of our builds. Put on one zero, their energies agreed within 0.13 meV per atom in nine of ten, but about one magnetic run in fifty ended in another state."}, "notes": ["A learned potential took the relaxation's first steps, and DFT finished it. No distortion of lower symmetry was looked for, except any that an order of spins or orbitals brings, so the crystal may be unstable against one.", "The hull is built from a list of measured and predicted phases of these elements, in the same method. Most of those were relaxed by a learned potential and then loosely by DFT, which in a few left the potential's cell as it was.", "In our tests the cohesive energies of 22 transition metals missed by 0.4 eV per atom on average, and a compound carries its elements' errors in proportion.", "A label such as Cu1 counts that element's sites, in the structure's order.", "The formation energy is relative to fcc Cu, black P (measured enthalpies usually start from red P or else from white P, which lies higher) and orthorhombic S₈.", "Our list of phases has no other structure of this formula, so none was compared.", "r²SCAN puts Cu's and Ag's filled d levels too high, so such a compound's gap is typically 0.6 to 1.1 eV too narrow, and can close."], "values": {"formation_energy_eV_per_atom": -0.263, "energy_above_hull_meV_per_atom": 46, "cohesive_energy_eV_per_atom": 3.72, "band_gap_eV": 1.09, "gap_is_direct": true, "least_direct_gap_eV": 1.09, "density_g_per_cm3": 4.99, "volume_Å3_per_atom": 15.87, "magnetic_order": "none", "dimensions_of_bonding": 3, "is_polar": false, "nearest_neighbours_Å": {"P–S": 2.06, "Cu–S": 2.14}, "neighbours": {"Cu1": "2 S at 2.14 and 2.18 Å (180° apart) and 3 Cu at 2.88 Å", "Cu2": "4 S at 2.29 to 2.53 Å and 3 Cu (1 at 2.71, 1 at 2.74 and 1 at 2.88 Å) [CuS₄, with angles of 92 to 127°]", "Cu3": "4 S (2 at 2.26, 1 at 2.28 and 1 at 3.09 Å) and 2 Cu at 2.71 and 2.74 Å [CuS₄, with angles of 88 to 133°; 1 more S at 3.51 Å]", "P": "4 S (3 at 2.06 and 1 at 2.07 Å)", "S1": "7 Cu (1 at 2.18, 3 at 2.26 and 3 at 2.53 Å)", "S2 and S4": "1 P at 2.06 to 2.07 Å and 3 Cu at 2.26 to 2.43 Å", "S3": "7 Cu (1 at 2.14, 3 at 2.29 and 3 at 3.09 Å)"}, "shortest_distances_of_other_pairs_Å": {"Cu–P": 3.28}, "lowest_mixture_of_other_formulas": [{"formula": "Cu3S2", "space_group": "P-42_1m", "share_of_atoms": 0.5, "formation_energy_eV_per_atom": -0.267, "structure_is_by_analogy": true}, {"formula": "Cu3PS4", "space_group": "Pmn2_1", "share_of_atoms": 0.457, "formation_energy_eV_per_atom": -0.372, "structure_is_from": "the Materials Project"}, {"formula": "Cu2P", "space_group": "Fm-3m", "share_of_atoms": 0.043, "formation_energy_eV_per_atom": -0.123, "structure_is_from": "Alexandria"}], "energy_above_that_mixture_meV_per_atom": 46}, "structure": {"cell": {"a": 9.614}, "sites": [["Cu", "4a", 0.1095, 0.1095, 0.1095], ["Cu", "12b", 0.0133, 0.3446, 0.3238], ["Cu", "12b", 0.0251, 0.7663, 0.7464], ["P", "4a", 0.4948, 0.4948, 0.4948], ["S", "4a", 0.2402, 0.2402, 0.2402], ["S", "4a", 0.6192, 0.6192, 0.6192], ["S", "4a", 0.9811, 0.9811, 0.9811], ["S", "12b", 0.1198, 0.6377, 0.1175]], "relaxed_in": "r²SCAN", "before_relaxation": {"source": "a calculated one from the Materials Project", "space_group": "P2_13", "cell": {"a": 9.637}, "sites": [["Cu", "4a", 0.1064, 0.1064, 0.1064], ["Cu", "12b", 0.0154, 0.3443, 0.324], ["Cu", "12b", 0.0273, 0.7634, 0.755], ["P", "4a", 0.4972, 0.4972, 0.4972], ["S", "4a", 0.2373, 0.2373, 0.2373], ["S", "4a", 0.6217, 0.6217, 0.6217], ["S", "4a", 0.9775, 0.9775, 0.9775], ["S", "12b", 0.1195, 0.6334, 0.121]]}}, "measured": ["The measured isotropic Poisson's ratio is 0.33, at 300 K, from the speeds of sound, on a polycrystal (Shen et al., Advanced Science, 2024)."], "notes_on_the_results": {"notes": ["Through its 2 S, Cu1 shares corners with 12 Cu (Cu–S–Cu 81 to 137°). Through its 4 S, Cu2 shares an edge with 1 Cu, and corners with 14 Cu (Cu–S–Cu 69 to 150°) and 2 P. Through its 4 S, Cu3 shares edges with 3 Cu, and corners with 10 Cu (Cu–S–Cu 69 to 150°) and 2 P. Through its 4 S, P shares corners with 12 Cu.", "The relaxed crystal is itself among the listed phases, one from the Materials Project, and the Materials Project or the COD lists a sample in its space group.", "No moments survive from a start with parallel spins.", "The band gap is direct, at Γ."]}, "run_times": {"relaxation_and_ground_state": ["The learned potential PET-MAD, first guess at the structure, which DFT may not use (56 atoms): 12 s on 4 vCPUs (Intel Xeon).", "r²SCAN single point, 2 runs (56 atoms): 91 s (54 k-points) and 1.7 min (3×3×3 k-mesh, spin-polarised) on 4 vCPUs (Intel Xeon 6975P-C).", "r²SCAN relaxation (56 atoms, 3×3×3 k-mesh, 5 steps): 80 s on 4 vCPUs (Intel Xeon 6975P-C).", "r²SCAN single point with band energies, 2 runs (56 atoms, 3×3×3 k-mesh): 85 s (bands at 18 k-points) and 97 s (bands at 2 k-points) on 4 vCPUs.", "Together these used 31 vCPU-minutes."]}}